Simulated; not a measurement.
{"formula": "MgCo4(P2O7)4", "space_group": "P1", "property": "relaxed structure and formation energy", "method": {"name": "r²SCAN+U (U = 2.3 eV on Co)", "program": "dft", "known_error": "On oxides and halides with a U in our tests, it missed measured formation enthalpies by 0.03 eV per atom and volumes by 1% on average. Its competing phases and elements may have used any of our builds. Put on one zero, their energies agreed within 0.13 meV per atom in nine of ten, but about one magnetic run in fifty ended in another state."}, "notes": ["A learned potential took the relaxation's first steps, and DFT finished it. No distortion of lower symmetry was looked for, except any that an order of spins or orbitals brings, so the crystal may be unstable against one.", "The hull is built from a list of measured and predicted phases of these elements, in the same method. Most of those were relaxed by a learned potential and then loosely by DFT, which in a few left the potential's cell as it was.", "The energies of the metals with a U, and of O₂, F₂ and Cl₂, each have a shift that is fitted to measured formation enthalpies.", "A label such as Co1 counts that element's sites, in the structure's order.", "The formation energy is relative to hcp Mg, Co's fitted energy, black P (measured enthalpies usually start from red P or else from white P, which lies higher) and O₂'s fitted energy.", "In our tests on oxides, the gap in r²SCAN with a U missed measured ones by 0.5 eV on average, and was about as often too wide as too narrow.", "r²SCAN+U can choose the wrong magnetic order, or give one to a crystal that really has none."], "caution": "Some of these results are doubtful; see the notes after them.", "structure": {"cell": {"a": 6.72, "b": 7.9, "c": 9.282, "alpha": 90.02, "beta": 108.95, "gamma": 90.52}, "sites": [["Mg", "1a", -0.0022, -0.0059, -0.0009], ["Co", "1a", 0.448, 0.8921, 0.5337], ["Co", "1a", 0.4566, 0.845, 0.0348], ["Co", "1a", 0.889, 0.3495, 0.5404], ["Co", "1a", 0.8864, 0.3914, 0.047], ["P", "1a", 0.1006, 0.1382, 0.3384], ["P", "1a", 0.1198, 0.5795, 0.8375], ["P", "1a", 0.2277, 0.6651, 0.2489], ["P", "1a", 0.234, 0.0764, 0.7446], ["P", "1a", 0.6412, 0.5381, 0.2429], ["P", "1a", 0.6393, 0.2026, 0.7389], ["P", "1a", 0.696, 0.0213, 0.3378], ["P", "1a", 0.7132, 0.7087, 0.8272], ["O", "1a", 0.0263, 0.1631, 0.6833], ["O", "1a", 0.0287, 0.5627, 0.2036], ["O", "1a", 0.0493, 0.176, 0.168], ["O", "1a", 0.0866, 0.2899, 0.4316], ["O", "1a", 0.0899, 0.5108, 0.6818], ["O", "1a", 0.0984, 0.449, 0.9514], ["O", "1a", 0.2218, 0.8093, 0.1343], ["O", "1a", 0.2479, 0.0135, 0.9062], ["O", "1a", 0.2644, 0.9293, 0.6486], ["O", "1a", 0.2681, 0.7304, 0.4108], ["O", "1a", 0.3155, 0.0544, 0.3933], ["O", "1a", 0.3315, 0.6768, 0.8963], ["O", "1a", 0.4039, 0.532, 0.2425], ["O", "1a", 0.4134, 0.2174, 0.7598], ["O", "1a", 0.5717, 0.7142, 0.6617], ["O", "1a", 0.5671, 0.0222, 0.1652], ["O", "1a", 0.643, 0.0331, 0.6599], ["O", "1a", 0.6391, 0.8721, 0.4216], ["O", "1a", 0.6634, 0.7082, 0.1704], ["O", "1a", 0.6793, 0.3494, 0.6483], ["O", "1a", 0.6741, 0.3913, 0.1458], ["O", "1a", 0.6819, 0.1961, 0.3968], ["O", "1a", 0.6948, 0.5387, 0.8933], ["O", "1a", 0.7021, 0.8607, 0.9277], ["O", "1a", 0.7812, 0.5321, 0.4074], ["O", "1a", 0.7983, 0.194, 0.9003], ["O", "1a", 0.9355, -0.008, 0.3474], ["O", "1a", 0.9539, 0.7302, 0.8278]], "relaxed_in": "r²SCAN+U (U = 2.3 eV on Co)", "before_relaxation": {"source": "a calculated one from the Materials Project", "space_group": "P1", "cell": {"a": 6.838, "b": 8.077, "c": 9.438, "alpha": 90.09, "beta": 108.9, "gamma": 90.37}, "sites": [["Mg", "1a", 0, 0, 0], ["Co", "1a", 0.4446, 0.8885, 0.5352], ["Co", "1a", 0.4565, 0.8443, 0.0371], ["Co", "1a", 0.8883, 0.3466, 0.5395], ["Co", "1a", 0.8896, 0.3917, 0.0462], ["P", "1a", 0.1015, 0.144, 0.3352], ["P", "1a", 0.119, 0.5806, 0.8357], ["P", "1a", 0.2323, 0.6594, 0.2428], ["P", "1a", 0.2333, 0.0833, 0.7485], ["P", "1a", 0.641, 0.5363, 0.242], ["P", "1a", 0.6418, 0.2001, 0.743], ["P", "1a", 0.6995, 0.0265, 0.3355], ["P", "1a", 0.7193, 0.7089, 0.8345], ["O", "1a", 0.031, 0.1751, 0.6868], ["O", "1a", 0.0318, 0.562, 0.1989], ["O", "1a", 0.0531, 0.1831, 0.1661], ["O", "1a", 0.0824, 0.2932, 0.4276], ["O", "1a", 0.0854, 0.5128, 0.6802], ["O", "1a", 0.0955, 0.45, 0.9473], ["O", "1a", 0.2249, 0.805, 0.1322], ["O", "1a", 0.2429, 0.0185, 0.9064], ["O", "1a", 0.2601, 0.9417, 0.6494], ["O", "1a", 0.2837, 0.7176, 0.4049], ["O", "1a", 0.3117, 0.0605, 0.3912], ["O", "1a", 0.3264, 0.6766, 0.895], ["O", "1a", 0.4017, 0.5241, 0.2326], ["O", "1a", 0.4183, 0.2169, 0.7661], ["O", "1a", 0.5648, 0.7127, 0.6759], ["O", "1a", 0.5669, 0.0225, 0.1666], ["O", "1a", 0.6501, 0.0305, 0.6735], ["O", "1a", 0.651, 0.8834, 0.4241], ["O", "1a", 0.6621, 0.7067, 0.1772], ["O", "1a", 0.6784, 0.345, 0.6514], ["O", "1a", 0.6819, 0.3935, 0.1461], ["O", "1a", 0.6847, 0.1987, 0.3973], ["O", "1a", 0.6989, 0.5385, 0.8972], ["O", "1a", 0.7146, 0.8559, 0.9386], ["O", "1a", 0.7732, 0.526, 0.4072], ["O", "1a", 0.7995, 0.1978, 0.9048], ["O", "1a", 0.9357, 0.0004, 0.3401], ["O", "1a", 0.9521, 0.728, 0.8264]]}}, "values": {"formation_energy_eV_per_atom": -2.038, "energy_above_hull_meV_per_atom": 106, "band_gap_eV": 0.07, "gap_is_direct": false, "least_direct_gap_eV": 0.17, "density_g_per_cm3": 3.41, "volume_Å3_per_atom": 11.37, "magnetic_order": "ferrimagnetic", "kind_of_order_is_decided_in_this_method": false, "net_moment_μB_per_formula_unit": 2.0, "dimensions_of_bonding": 3, "is_polar": true, "nearest_neighbours_Å": {"P–O": 1.49, "Co–O": 1.82, "Mg–O": 2.07}, "neighbours": {"Mg": "6 O (5 at 2.07 to 2.19 and 1 at 2.58 Å)", "Co1": "6 O at 1.82 to 1.90 Å [CoO₆ octahedron, angles 86 to 96°]", "Co2 and Co3": "6 O at 1.84 to 2.19 Å [CoO₆ octahedron, uneven bonds, angles 80 to 100°]", "Co4": "6 O at 1.93 to 2.14 Å [CoO₆ octahedron, uneven bonds, angles 74 to 103°]", "P1, P2, P3, P4, P5, P6, P7 and P8": "4 O at 1.49 to 1.62 Å", "O1, O2, O4, O5, O6, O9, O10, O11, O12, O15, O16, O17, O18, O19, O20, O21, O22, O23 and O25": "1 P at 1.49 to 1.55 Å and 1 Co at 1.82 to 2.00 Å (P–O–Co 122 to 140°)", "O3, O7, O8, O24 and O26": "1 P at 1.53 to 1.55 Å, 1 Mg at 2.07 to 2.19 Å and 1 Co at 2.02 to 2.19 Å", "O13, O14 and O27": "2 P at 1.59 to 1.62 Å (126 to 137° apart)", "O28": "2 P at 1.62 Å (127° apart) and 1 Mg at 2.58 Å"}, "shortest_distances_of_other_pairs_Å": {"Mg–Co": 3.23}, "lowest_mixture_of_other_formulas": [{"formula": "MgCoP4O12", "space_group": "C2/c", "share_of_atoms": 0.439, "formation_energy_eV_per_atom": -2.465, "structure_is_from": "the Materials Project"}, {"formula": "Co2P2O7", "space_group": "P2_1/c", "share_of_atoms": 0.268, "formation_energy_eV_per_atom": -2.133, "structure_is_from": "the Materials Project"}, {"formula": "CoP2O6", "space_group": "C2/c", "share_of_atoms": 0.22, "formation_energy_eV_per_atom": -2.231, "structure_is_from": "the Materials Project"}, {"formula": "O2", "share_of_atoms": 0.073}], "energy_above_that_mixture_meV_per_atom": 106}, "notes_on_the_results": {"notes": ["Through its 6 O, Mg shares edges with 2 Co and 1 P, and corners with 1 Co and 5 P. Through their 6 O, Co1 and Co3 each share corners with 6 P. Through its 6 O, Co2 shares an edge with 1 Mg, and corners with 1 Mg and 6 P. Through its 6 O, Co4 shares an edge with 1 Mg, and corners with 6 P. Through its 4 O, each P shares an edge with 0 to 1 Mg, and corners with 0 to 1 Mg, 3 Co and 1 P (P–O–P 126 to 137°).", "No other structure of this formula was found to lie lower.", "The magnetic order is undecided, since the lowest states are too close to rank with confidence.", "Occupations of the d shells' natural orbitals, out of 1 for each spin, with U = 2.3 eV on Co: Co1, majority 1.00 × 3, 0.53, 0.48 and minority 1.00, 0.99, 0.43, 0.32, 0.23; Co2, majority 1.00 × 3, 0.99, 0.87 and minority 1.00, 0.38, 0.22, 0.20, 0.18; Co3, majority 1.00 × 3, 0.99, 0.97 and minority 1.00, 0.29, 0.27, 0.14, 0.13; Co4, majority 1.00 × 3, 0.99 × 2 and minority 0.99, 0.33, 0.21, 0.15, 0.13.", "The electrons with a U may settle in several states, and this is the lowest that a search found in this cell.", "The band gap is indirect, from the zone-boundary point k = (−0.5, 0.5, 0.5) to the zone-boundary point k = (0.5, 0, 0). Both edges of the gap belong to the majority spin. The least direct gap within one spin lies at the zone-boundary point k = (0.5, 0, 0). Here k is in the reciprocal axes of the conventional cell."]}, "run_times": {"relaxation_and_ground_state": ["The learned potential PET-OMat, first guess at the structure, which DFT may not use (41 atoms): 19 s on 4 vCPUs (AMD EPYC).", "r²SCAN+U single point, 66 runs: from 11 s (41 atoms, 12 k-points, spin-polarised, light settings) to 8.0 min (82 atoms, 112 k-points, spin-polarised) on 16 vCPUs, summing to 72 min.", "r²SCAN+U search for the lowest filling of the orbitals, 2 runs (41 atoms, 8 k-points, spin-polarised, light settings): 50 s to 9.1 min each on 16 vCPUs.", "r²SCAN+U relaxation, 6 runs: from 62 s (41 atoms, 48 k-points, spin-polarised, 2 steps) to 9.3 min (41 atoms, 90 k-points, spin-polarised, 20 steps) on 16 vCPUs (AMD EPYC), summing to 22 min.", "r²SCAN+U single point with band energies, 2 runs (41 atoms, 224 k-points, spin-polarised): 4.7 min (bands at 38 k-points) and 5.8 min (bands at 276 k-points) on 16 vCPUs.", "Together these used 31 vCPU-hours."]}}